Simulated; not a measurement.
{"formula": "C11H8Cl2N2OZn", "space_group": "C2/c", "property": "Seebeck coefficient against doping and temperature", "of": {"carriers": "holes"}, "method": {"name": "Boltzmann equation at a constant relaxation time, on HSE06's bands with spin–orbit coupling, as our own script fitted them to its levels and r²SCAN's", "program": "The DFT code and BoltzTraP2 26.3.1", "known_error": "In our only tests with gaps over 1 eV in r²SCAN, on three oxides and TiCoSb, whose gaps reach 2.2 eV, it fell short of all 14 measured coefficients, typically by a third."}, "notes": ["BoltzTraP2 interpolated the bands from 50 k-points that symmetry leaves distinct, and misses further points near the edges by about 2 meV.", "Each mass is that of one parabolic band with as many holes and the same conductivity or Seebeck coefficient.", "The values without an axis are for grains of all orientations side by side. In so low a symmetry the axes are the conductivity's principal ones, which are found anew at each doping and temperature.", "While one sign of carrier conducts, the coefficient depends on how the relaxation time changes with energy, and not on its length. The second set of values has scattering in proportion to the density of states, which in doped crystals missed measurements by more, nearly always falling short, and sometimes had the wrong sign.", "The highest power factor is sought among the dopings of 10¹⁷ to 10²¹ per cm³ that give the coefficient the carriers' own sign, and leave the Fermi level within 0.5 eV of the gap.", "Doping only moves the Fermi level in the static crystal's bands, which is crude at 10²¹ per cm³. Phonon drag and polarons are left out, and whether the crystal can be so doped or so heated isn't calculated.", "The remaining notes are on the crystal's structure and ground state.", "The gap in r²SCAN+rVV10 is typically 20 to 30% too narrow, by our tests."], "values": {"net_doping_per_cm3": [1e+18, 1e+19, 1e+20, 1e+21], "seebeck_coefficient_microvolt_per_K": {"300 K": [650, 452, 255, 65], "600 K": [699, 500, 302, 97], "900 K": [733, 534, 336, 136]}, "seebeck_coefficient_with_scattering_by_density_of_states_microvolt_per_K": {"300 K": [606, 408, 216, 56], "600 K": [677, 479, 281, 82], "900 K": [712, 514, 315, 113]}, "seebeck_coefficient_by_axis_microvolt_per_K": {"best conducting": {"300 K": [661, 463, 267, 76], "600 K": [707, 508, 309, 102], "900 K": [734, 536, 337, 134]}, "second": {"300 K": [629, 430, 234, 37], "600 K": [678, 480, 281, 76], "900 K": [716, 518, 319, 121]}, "third": {"300 K": [654, 456, 258, 62], "600 K": [706, 508, 309, 110], "900 K": [758, 560, 362, 173]}}, "conductivity_over_relaxation_time_1e18_per_ohm_m_s": {"300 K": [0.007, 0.069, 0.67, 5.1], "600 K": [0.0046, 0.046, 0.45, 3.4], "900 K": [0.003, 0.03, 0.29, 2.3]}, "conductivity_over_relaxation_time_by_axis_1e18_per_ohm_m_s": {"best conducting": {"300 K": [0.012, 0.12, 1.1, 9.6], "600 K": [0.0084, 0.084, 0.82, 6.6], "900 K": [0.0056, 0.056, 0.55, 4.4]}, "second": {"300 K": [0.0068, 0.068, 0.64, 3.8], "600 K": [0.0038, 0.038, 0.37, 2.4], "900 K": [0.0023, 0.023, 0.22, 1.6]}, "third": {"300 K": [0.0024, 0.024, 0.24, 1.8], "600 K": [0.0017, 0.017, 0.16, 1.2], "900 K": [0.0012, 0.012, 0.11, 0.93]}}, "fermi_level_below_the_valence_band_top_eV": {"300 K": [-0.14, -0.08, -0.02, 0.08], "600 K": [-0.33, -0.21, -0.09, 0.05], "900 K": [-0.55, -0.37, -0.19, 0.01]}, "conductivity_mass_in_electron_masses": {"300 K": [4.0, 4.1, 4.2, 5.6], "600 K": [6.1, 6.1, 6.3, 8.2], "900 K": [9.4, 9.4, 9.6, 12]}, "seebeck_mass_in_electron_masses": {"300 K": [3.4, 3.4, 3.3, 2.2], "600 K": [2.5, 2.5, 2.4, 1.7], "900 K": [2.1, 2.1, 2.1, 1.8]}, "highest_power_factor_over_relaxation_time_1e10_W_per_m_K2_s": {"300 K": 5.2, "600 K": 5.4, "900 K": 5.1}, "doping_at_that_power_factor_per_cm3": {"300 K": 3e+20, "600 K": 3e+20, "900 K": 5e+20}, "seebeck_coefficient_at_that_power_factor_microvolt_per_K": {"300 K": 179, "600 K": 194, "900 K": 199}, "gap_of_these_bands_eV": 4.15}, "structure": {"cell": {"a": 9.552, "b": 15.36, "c": 7.836, "beta": 92.56}, "sites": [["N", "8f", 0.1002, 0.2081, 0.1022], ["H", "8f", 0.067, 0.2016, 0.5738], ["H", "8f", 0.1172, 0.4222, 0.8694], ["H", "8f", 0.2288, 0.2955, 0.7283], ["H", "8f", 0.2524, 0.0069, 0.884], ["Zn", "4e", 0, 0.296, 0.25], ["C", "4e", 0, 0.9473, 0.25], ["C", "8f", 0.0332, 0.1729, 0.965], ["C", "8f", 0.0849, 0.1002, 0.8836], ["C", "8f", 0.212, 0.0645, 0.9442], ["C", "8f", 0.2227, 0.1741, 0.159], ["C", "8f", 0.2169, 0.3969, 0.9182], ["O", "4e", 0, 0.0266, 0.25], ["Cl", "8f", 0.1498, 0.3658, 0.4244]], "relaxed_in": "r²SCAN+rVV10", "starting_structure": "a measured one from the Crystallography Open Database"}, "ground_state": {"method": "r²SCAN+rVV10", "program": "dft", "energy_above_hull_meV_per_atom": 247, "magnetic_order": "none"}, "notes_on_the_results": {"notes": ["The bands are r²SCAN's, corrected by a fit to HSE06's own levels at 35 k-points. Near the edges the fit misses a point that is left out of it by about 8 meV, on average.", "The bands have a gap of 4.15 eV, against a gap of 3.01 eV in r²SCAN with spin–orbit coupling.", "Within 0.3 eV of their top, the valence bands have maxima at Γ (one valley), at the zone-boundary point k = (0.5, 0.5, 0) (one valley, 0.22 eV lower) and at the zone-boundary point k = (0, 1, 0) (one valley, 0.29 eV lower). Here k is in the reciprocal axes of the conventional cell. Near the valence band's top the fit misses one of HSE06's own levels by 26 meV, so a valley there may be only the fit's, and the holes' masses and coefficients may be well off. Valleys with a barrier of under 15 meV between them count as one.", "The remaining notes are on the crystal's structure and ground state.", "Its volume ends 6% smaller than in the measured structure from which it began. The calculation leaves out thermal and zero-point expansion."]}, "run_times": {"this_property": ["r²SCAN single point, 2 runs (50 atoms): 9 s (3×3×3 k-mesh) and 14 s (72 k-points) on 16 vCPUs (AMD EPYC).", "r²SCAN single point with band energies, 2 runs (50 atoms, 3×3×3 k-mesh): 10 s (bands at 5 k-points) and 26 s (bands at 60 k-points) on 16 vCPUs (AMD EPYC).", "r²SCAN+SOC single point with band energies, 4 runs (50 atoms, 3×3×3 k-mesh): from 30 s (bands at 5 k-points) to 1.7 min (bands at 33 k-points) on 16 vCPUs (Intel Xeon), summing to 3.8 min.", "Gaussian-process model of a hybrid's correction to the bands, 3 runs: 2 to 3 s each on 4 vCPUs (AMD EPYC), summing to 7 s.", "HSE06+SOC single point with band energies, 4 runs (50 atoms, 8 k-points, light settings): from 2.4 min (bands at 6 k-points) to 3.6 min (bands at 9 k-points) on 32 vCPUs (Intel Xeon), summing to 13 min.", "BoltzTraP2, band interpolation and Boltzmann transport (50 atoms, 24 bands, 50 irreducible k-points): 6 s on 4 vCPUs (AMD EPYC).", "BoltzTraP2, band interpolation and search for valleys (50 atoms, 24 bands, 50 irreducible k-points): 4 s on 4 vCPUs (AMD EPYC).", "Together these used 8.0 vCPU-hours."]}}